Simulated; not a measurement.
{"subject": "a clean grain boundary", "material": "Ag (fcc)", "boundary": "Σ9 (221)[1-10] symmetric tilt boundary", "method": "Plane-wave PAW DFT in our DFT code, at 0 K, without vibrations or spin–orbit coupling. The cell is a periodic bicrystal of 40 atoms, with two equivalent boundaries about 14 Å apart. r²SCAN relaxed its atoms (to 0.01 eV/Å, from a shaken start in place of the program's test for saddles) and its third vector, with the other two held at r²SCAN's bulk lattice. The boundary's energy is the bicrystal's excess over the perfect crystal, on the same k-points in the plane. The work of separation is the energy to part one boundary into two faces in the same repeat, so it has no plastic work and no larger reconstruction. The faces are as the cut leaves them, and may keep part of the boundary. r²SCAN relaxed the faces on a coarser mesh, and their energy is on the bicrystal's. The values in PBEsol and RPBE are single points on r²SCAN's structures, scaled evenly to each method's own bulk volume. The bicrystal's mesh has 144 k-points, a Gaussian smearing of 0.15 eV is extrapolated to none, and the smooth cutoff's middle is 450 eV in r²SCAN, 450 eV in PBEsol and 450 eV in RPBE. The search for lower electronic states was on for these energies.", "search": "Potentials only proposed the structures. 3,319 trials, many with annealing, varied the grains' slide and the boundary's number of atoms, in repeats of up to 3 coincidence cells. Most ran on the learned potential NEP89, and the learned potential PET-MAD ranked the best. The first two searches, which were independent, ended on the same energy. r²SCAN relaxed 4 candidates, and this is the lowest that ended soundly, or the simplest within 0.003 J/m² plus 0.7% of it. The cut is the weakest that the potential found among 15 flat and wavy ones.", "lab_check": "This sort missed its lab check, of clean boundaries in metals. The median of three of our higher-energy boundaries stood for a polycrystal. The energies were measured hot, and ours are at 0 K. Works of separation are unchecked.", "our_tests": "These are of samples from all our crystals. Of 62 boundaries searched again, about three times as long and from other seeds, 4 fell by 3 to 5% in energy and no other by over 1%. In 30, grains 1.7 times as thick changed the energy by 1.3% on average (at most 6.5%), and the excess volume by 0.03 Å (10% of its mean). Relaxing 13 again, with no symmetry and the program's own tolerances and test for saddles, left 12 within 0.5%, while one grain of the other transformed. On six, VASP's r²SCAN was within 3% of our DFT code's in the work of separation, and in the energy within 4%, or 0.003 J/m² for a twin of 0.02.", "geometry": {"relation": "The upper grain is the lower one turned by 180° about the boundary's normal.", "disorientation_deg": 38.9, "lower_grain's_directions": {"x": "[1-10]", "y": "[11-4]"}, "r²SCAN_lattice_constants_A": [4.105, 4.105, 4.105], "in_series": ["symmetric tilt about [1-10], at 141.1° (the tilt angle, which is 0° on (001))", "the misorientation of the (114) twin, on other planes through [1-10], at 90.0° (the plane's inclination to (114))"]}, "boundary_energy_J_m2": {"r²SCAN": 0.464, "PBEsol": 0.569, "RPBE": 0.361}, "work_of_separation_J_m2": {"r²SCAN": 1.58, "PBEsol": 1.69, "RPBE": 0.89}, "agreement": "The methods agree on the sign of the boundary's energy, and span 45% of r²SCAN's value. The methods agree on the sign of the work of separation, and span 51% of r²SCAN's value.", "r²SCAN_form": {"about": "A bond joins atoms within 3.5 Å. An atom is disturbed if its nearest shells, of twelve or more atoms, lie, as a root mean square, over a tenth of the shortest bond from their places in either grain. A hole's radius is the distance from its middle to the nearest nucleus. Counts are for one boundary.", "excess_volume_A3_per_A2": 0.3, "repeat_in_coincidence_cells": 1, "repeat's_area_A2": 25.3, "the_boundary's_plane_is": "a glide plane", "disturbed_atoms_per_nm2": 31.6, "net_bonds_missing_per_nm2": 23.7, "bonds_cut_in_separation_per_nm2": 23.7, "shortest_distances_A": {"bicrystal": {"Ag–Ag": 2.72}, "bulk": {"Ag–Ag": 2.9}}, "roomiest_hole's_radius_A": {"bicrystal": 2.25, "bulk": 2.05}}, "r²SCAN_sites": {"about": "The 4 most disturbed of the boundary's unlike sites, and then the bulk's.", "columns": ["element", "height_over_the_boundary_A", "in_each_repeat", "bonds", "shortest_bond_A", "mean_bond_A", "voronoi_volume_A3", "bader_charge_e"], "rows": [["Ag", 0.62, 2, 10, 2.72, 2.84, 17.9, -0.03], ["Ag", 1.8, 2, 11, 2.86, 2.9, 18.3, 0.0], ["Ag", 1.22, 2, 10, 2.72, 2.87, 18.8, 0.01], ["Ag", 2.54, 2, 11, 2.85, 2.89, 18.2, 0.0], ["Ag", "bulk", null, 12, 2.9, 2.9, 17.3, 0.0]]}, "r²SCAN_other_forms": [{"repeat_in_coincidence_cells": 1, "boundary_energy_J_m2": 0.512, "excess_volume_A3_per_A2": 0.38}], "r²SCAN_structure": {"about": "The relaxed bicrystal, in Cartesian Å. One boundary lies at z = 13.99, and the other at about 0.", "cell": [[2.903, 0.0, 0.0], [0.0, 8.708, 0.0], [0.0, 0.0, 27.977]], "atoms": ["Ag 1.45 1.01 0.62", "Ag 0.00 3.36 1.22", "Ag 1.45 5.84 1.80", "Ag 0.00 8.20 2.54", "Ag 1.45 1.92 3.29", "Ag 0.00 4.38 3.91", "Ag 1.45 6.78 4.58", "Ag 0.00 0.47 5.31", "Ag 1.45 2.91 5.97", "Ag 0.00 5.33 6.64", "Ag 1.45 7.73 7.35", "Ag 0.00 1.44 8.02", "Ag 1.45 3.88 8.68", "Ag 0.00 6.28 9.41", "Ag 1.45 8.69 10.08", "Ag 0.00 2.43 10.70", "Ag 1.45 4.86 11.45", "Ag 0.00 7.22 12.19", "Ag 1.45 0.99 12.77", "Ag 0.00 3.34 13.37", "Ag 1.45 7.70 14.60", "Ag 0.00 5.35 15.21", "Ag 1.45 2.87 15.79", "Ag 0.00 0.51 16.52", "Ag 1.45 6.79 17.28", "Ag 0.00 4.33 17.90", "Ag 1.45 1.93 18.57", "Ag 0.00 8.24 19.30", "Ag 1.45 5.80 19.95", "Ag 0.00 3.37 20.63", "Ag 1.45 0.98 21.34", "Ag 0.00 7.26 22.01", "Ag 1.45 4.82 22.66", "Ag 0.00 2.43 23.39", "Ag 1.45 0.02 24.07", "Ag 0.00 6.28 24.69", "Ag 1.45 3.85 25.44", "Ag 0.00 1.49 26.17", "Ag 1.45 7.71 26.75", "Ag 0.00 5.37 27.36"]}, "run_times": ["search for the boundary's low forms, on the learned potential NEP89 (in LAMMPS) and the learned potential PET-MAD, 2 runs: 451 to 511 s each on 16 vCPUs (AMD EPYC, Intel Xeon).", "r²SCAN relaxation of the bulk, in our DFT code (1 atoms): 17 s on 16 vCPUs (AMD EPYC).", "r²SCAN relaxation of one form of the boundary, with single points of it and of the perfect crystal, in our DFT code, 4 runs (36 to 40 atoms): 82 to 100 s each on 16 vCPUs (AMD EPYC).", "search for the boundary's lowest vacancy and self-interstitial, on the search's potentials (120 atoms): 63 s on 16 vCPUs (AMD EPYC).", "r²SCAN relaxation of the boundary's supercell, in our DFT code, 2 runs (120 atoms): 27 to 77 s each on 16 vCPUs (AMD EPYC).", "search for the weakest cut, on the learned potential PET-MAD (40 atoms): 51 s on 16 vCPUs (AMD EPYC).", "r²SCAN relaxation and single point of the cleaved cell, in our DFT code (40 atoms): 349 s on 16 vCPUs (AMD EPYC).", "r²SCAN single points of the bicrystal and the perfect crystal, in our DFT code, 2 runs (19 to 40 atoms): 308 to 396 s each on 16 vCPUs (AMD EPYC).", "PBEsol relaxation of the bulk, in our DFT code (1 atoms): 20 s on 16 vCPUs (AMD EPYC).", "PBEsol single points of the bicrystal and the perfect crystal, in our DFT code (40 atoms): 113 s on 16 vCPUs (AMD EPYC).", "PBEsol single point of the cleaved cell, in our DFT code (40 atoms): 131 s on 16 vCPUs (AMD EPYC).", "RPBE relaxation of the bulk, in our DFT code (1 atoms): 13 s on 16 vCPUs (AMD EPYC).", "RPBE single points of the bicrystal and the perfect crystal, in our DFT code (40 atoms): 136 s on 16 vCPUs (AMD EPYC).", "RPBE single point of the cleaved cell, in our DFT code (40 atoms): 276 s on 16 vCPUs (Intel Xeon)."]}